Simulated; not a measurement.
{"formula": "YScN2", "space_group": "R-3m", "property": "large polarons", "method": {"name": "r²SCAN, by Fröhlich's model and Feynman's solution of it, from the band masses, the Born charges and the vibrations at Γ", "program": "dft", "known_error": "In our tests on six simple semiconductors and halides, the electrons' coupling lay within 20% of the value that follows from measurements in five (listed by Devreese, arXiv:cond-mat/0004497) and was half of it in CuCl (whose measured phonon we took from memory), and holes, edges of d or f bands and compounds of Pb, Bi or Po weren't tested."}, "notes": ["Masses are in electron masses, at the polar phonons' energy from each band edge, and α is the Fröhlich coupling. The model leaves out short-range forces, which can trap a carrier whatever its α.", "Here k is in the reciprocal vectors of the cell that is given."], "caution": "Some of these results are doubtful; see the notes after them.", "values": {"electron_frohlich_coupling": 0.601, "electron_polaron_binding_meV": 44, "electron_polaron_mass_m_e": 0.26, "hole_frohlich_coupling": 0.82, "hole_polaron_binding_meV": 61, "hole_polaron_mass_m_e": 0.56, "mean_longitudinal_polar_phonon_meV": 73}, "structure": {"cell": {"a": 3.326, "c": 16.288}, "sites": [["Y", "3a", 0, 0, 0], ["Sc", "3b", 0, 0, 0.5], ["N", "6c", 0, 0, 0.2452]], "relaxed_in": "r²SCAN", "starting_structure": "a calculated one from the Materials Project"}, "ground_state": {"method": "r²SCAN", "program": "dft", "energy_above_hull_meV_per_atom": 59, "magnetic_order": "none"}, "notes_on_the_results": {"notes": ["ε∞ is 10.04 and ε₀ is 64.6, and 1/ε∞ − 1/ε₀, as a mean over directions, is 0.0841. The longitudinal polar modes that screen most lie at about 74 meV.", "Electrons, at the zone-boundary point k = (0, 0.5, 1): the conductivity mass is 0.23, and α uses ⟨√m⟩² = 0.27. Summed over the polar modes, α is 0.60, and with a mean phonon of 73 meV the length √(ħ/2mω) is 13.8 Å. The polaron is bound by 44.3 meV, and its mass is 0.26. With the band's anisotropy, the coupling is taken to add to the polaron's mass as α = 0.73 would in a round band. By direction and band, the masses run from about 0.16 to 1.3 or more, so one mass stands for them only roughly.", "Holes, at Γ: the conductivity mass is 0.48, and α uses ⟨√m⟩² = 0.51, over 3 bands. Summed over the polar modes, α is 0.82, and with a mean phonon of 73 meV the length √(ħ/2mω) is 10.1 Å. The polaron is bound by 60.7 meV, and its mass is 0.56. By direction and band, the masses run from about 0.20 to 0.85 or more, so one mass stands for them only roughly.", "With so narrow a calculated gap, ε∞ and a light band's mass can be far off, and the polarons' values with them.", "The remaining notes are on the crystal's structure and ground state.", "In r²SCAN, a gap as narrow as this crystal's is often half the real one, or less."]}, "run_times": {"this_property": ["r²SCAN DFPT Γ-point phonons, permittivity and Born charges with their ground state (4 atoms, 500 k-points, 1,372-point k-mesh for the density and further k-points of its own for the field's response): 19 s on 16 vCPUs (AMD EPYC).", "r²SCAN single point with band energies, 2 runs (4 atoms, 500 k-points): 6 s (bands at 56 k-points) and 7 s (bands at 98 k-points) on 4 vCPUs (AMD EPYC).", "Together these used 5.9 vCPU-minutes."]}}